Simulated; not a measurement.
{"formula": "AgAlTe2", "space_group": "I-42d", "property": "the gap and the moments in a hybrid functional", "method": {"name": "a hybrid functional, starting from the crystal as relaxed in r²SCAN+rVV10", "program": "dft", "settings": {"hybrid": "PBE0"}, "run_in": "PBE0", "as_run": ["The DFT code calculated the crystal as relaxed in r²SCAN+rVV10, with no atom moved, in PBE0, which has 25% exact exchange at every range, with the rest of exchange and correlation from PBE."], "in_general": "Bands and any moments are made self-consistent in the hybrid from the ground state's magnetic order, with atoms held and without spin–orbit coupling. The less a crystal screens, the more exact exchange it needs. In our tests against 125 nonmagnetic solids' measured gaps, HSE06 was mostly nearer where PBE0 gave under 5 eV, which averaged 0.5 too wide. PBE0 was nearer above. Beyond 6.5 eV both fell short. The DFT code gives the levels and the moments, and our own scripts find the band edges among them.", "caveats": ["Spin–orbit coupling, which is left out, may narrow this gap. In our tests on 257 tellurides, pooled over methods from PBE and r²SCAN to hybrids and G₀W₀, it took 0.2 eV off the gap in the median, and up to 0.6."]}, "notes": ["The DFT code calculated the crystal as relaxed in r²SCAN+rVV10, with no atom moved, in PBE0, which has 25% exact exchange at every range, with the rest of exchange and correlation from PBE."], "values": {"band_gap_by_PBE0_in_eV": 2.74}, "structure": {"cell": {"a": 6.344, "c": 12.019}, "sites": [["Ag", "4a", 0, 0, 0], ["Al", "4b", 0, 0, 0.5], ["Te", "8d", 0.2706, 0.25, 0.125]], "relaxed_in": "r²SCAN+rVV10", "starting_structure": "a measured one from the Crystallography Open Database"}, "notes_on_the_results": {"notes": ["Band gap (PBE0): 2.74 eV, direct, at Γ. Spin–orbit coupling, which is left out, may narrow this gap. In our tests on 257 tellurides, pooled over methods from PBE and r²SCAN to hybrids and G₀W₀, it took 0.2 eV off the gap in the median, and up to 0.6. r²SCAN+rVV10's own gap is 1.71 eV, and direct."]}, "run_times": {"this_calculation": ["PBE0 single point with band energies (8 atoms, 75 k-points, bands at 5 k-points): 59 s on 16 vCPUs (Intel Xeon)."]}}